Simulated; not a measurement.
{"material": "amorphous In₃₇Sn₃₄Zn₂₉ oxide", "nominal_atomic_percent": {"In": 14.65, "O": 60.4, "Sn": 13.47, "Zn": 11.49}, "how_its_cells_were_made": "The learned potential PET-MAD-S 1.6 cooled 6 melts of about 96 atoms (starting temperature 3600 to 4000 K) at 79 to 240 K/ps, with its pressure corrected to DFT's, to 45% of their starting temperature, and then to 300 K in a few ps. VASP, in r²SCAN+rVV10 without spin, then relaxed each glass's atoms and volume at 0 K. Springs kept the hot anions from pairing. So fast a quench leaves more disorder than a real glass has, and the composition may really crystallise or unmix.", "cell": "Number 2 of 6. One cell's values scatter about the glass's.", "atoms_in_the_cell": {"In": 14, "O": 58, "Sn": 13, "Zn": 11}, "structure": {"method": "A learned potential's quench, last relaxed in r²SCAN+rVV10 by our DFT code.", "cubic_cell_side_angstrom": 10.72, "positions_angstrom": {"In": [[6.64, 8.25, 3.15], [7.93, 10.71, 8.51], [0.7, 1.83, 2.92], [4.16, 7.29, 1.08], [4.79, 2.18, 3.84], [3.21, 4.22, 1.44], [3.31, 4.05, 6.48], [8.97, 4.46, 1.4], [8.98, 6.23, 3.97], [4.3, 6.86, 7.68], [5.02, 9.71, 9.19], [2.88, 1.47, 8.97], [6.47, 6.63, 10.12], [5.64, 5.21, 4.11]], "O": [[10.25, 7.77, 5.11], [5.01, 3.52, 5.45], [9.47, 7.74, 0.35], [5.51, 0.97, 2.26], [1.34, 4.9, 6.78], [6.05, 0.27, 7.59], [0.3, 5.99, 9.93], [6.61, 10.57, 10.3], [4.91, 7.02, 3.17], [4.61, 7.75, 9.71], [6.47, 7.98, 1.07], [7.61, 7.58, 4.84], [3.37, 10.13, 7.85], [1.68, 3.63, 2.7], [9.66, 4.37, 8.07], [2.39, 6.17, 1.27], [7.27, 3.19, 7.37], [3.26, 9.34, 5.0], [2.86, 1.09, 3.46], [3.66, 2.89, 10.64], [5.59, 8.37, 7.16], [0.49, 0.1, 4.19], [7.7, 8.27, 9.31], [4.28, 1.0, 5.68], [3.36, 5.1, 8.5], [7.48, 4.83, 5.07], [1.89, 2.37, 6.13], [1.68, 6.89, 4.11], [9.45, 2.76, 2.82], [3.77, 0.23, 10.47], [3.49, 9.15, 1.75], [5.93, 5.49, 8.37], [9.39, 2.94, 0.04], [7.09, 1.93, 4.43], [4.17, 6.01, 5.71], [10.13, 4.69, 4.76], [10.37, 5.92, 2.19], [10.29, 8.26, 8.0], [9.29, 10.49, 10.25], [9.24, 1.63, 8.47], [8.08, 9.72, 2.42], [7.59, 5.49, 2.56], [1.24, 0.03, 9.45], [4.71, 3.95, 2.78], [8.42, 6.54, 7.39], [8.18, 5.33, 10.14], [1.78, 8.37, 10.18], [2.17, 7.41, 7.44], [8.49, 10.1, 6.54], [0.96, 1.03, 1.02], [0.97, 10.37, 6.69], [4.95, 5.38, 0.33], [5.82, 9.87, 4.24], [4.26, 2.7, 8.0], [0.79, 8.91, 1.89], [1.07, 2.59, 8.88], [9.84, 2.16, 5.8], [6.45, 2.9, 10.09]], "Sn": [[1.48, 9.13, 8.21], [9.34, 6.85, 9.19], [8.78, 8.18, 6.41], [10.51, 1.38, 10.06], [4.86, 4.04, 9.46], [0.66, 7.16, 0.87], [8.24, 3.38, 9.11], [4.99, 9.91, 6.11], [8.62, 3.21, 4.61], [0.23, 3.22, 7.1], [8.04, 9.24, 0.46], [2.28, 0.48, 5.35], [2.06, 10.04, 0.63]], "Zn": [[1.59, 5.71, 8.63], [5.46, 1.42, 0.4], [7.21, 5.09, 6.95], [10.03, 0.25, 5.81], [1.04, 6.68, 5.95], [4.22, 10.3, 3.04], [7.22, 0.49, 3.21], [5.78, 2.14, 6.8], [0.97, 5.16, 3.52], [3.48, 7.41, 4.48], [0.7, 8.76, 3.79]]}}, "density": {"method": "The volume that VASP's r²SCAN+rVV10 gave after the learned potential's quench.", "known_error": "It was 4% from the measured density (root mean square) in 45 oxide glasses and dense films.", "g_per_cm3": 6.47}, "thermal_conductivity": {"method": "Calculated by the harmonic theory of Allen and Feldman, in r²SCAN+rVV10 without spin, by our plane-wave PAW DFT code. That relaxed the cell's atoms again at its volume, to 0.003 eV/Å, and found its force constants by perturbation theory, at 500 eV and Γ. They were interpolated to 4×4×4 wavevectors, with the long-ranged forces of the Born charges. A mode's diffusivity sums its couplings to the others by the heat flux, and we gave that sum's delta function a Gaussian's standard deviation of 1.1 meV, which is four spacings of the lower half of the modes. The modes have Bose–Einstein statistics, and the structure is frozen at every temperature. Anharmonicity, the long free paths of sound waves, any electrons' heat and a film's interfaces are left out.", "known_error": "It usually reads low, and it failed its check on films. For about 55 bulk oxide glasses at room temperature, it gave a median 0.8 of the measured value, and 0.65 to 1.1 for eight in ten. About a quarter of those were measured as diffusivities, which we multiplied by our own heat capacities. For 19 oxide and nitride films the median was 0.8 too, but that range was 0.5 to 1.6, and it predicted the changes between one laboratory's films no better than assuming none. In–Zn and In–Ga–Zn oxides read 0.45 to 0.75, and no oxide of Hf or Zr could be checked. Other temperatures are nearly unchecked, and the cold values can be much lower still, as Si₃N₄'s was at 100 K.", "at_300_k_w_per_m_k": 0.777, "along_x_y_and_z_at_300_k_w_per_m_k": [0.782, 0.812, 0.737], "by_temperature_w_per_m_k": {"100 K": 0.424, "150 K": 0.563, "200 K": 0.661, "250 K": 0.73, "300 K": 0.777, "400 K": 0.834, "500 K": 0.865, "600 K": 0.883}}, "dielectric_response": {"method": "Perturbation theory in r²SCAN+rVV10 by our DFT code, on a shifted 2×2×2 mesh, with the ions' part from the harmonic modes at Γ. One soft mode can dominate that part in a cell.", "known_error": "These weren't themselves checked against measurements. In 356 oxide cells both constants were a median 2% above those of a method in VASP, whose static constant erred by about 25% against measured oxides. That one was 1.6 to 1.8 times too high for five of nine films with much La or Zr, and only 0.4 to 0.6 of the four highest measured constants, those of Nb₂O₅, SrTa₂O₆, LaLuO₃ and a bismuth borate.", "electronic_dielectric_constant": 4.32, "static_dielectric_constant": 13.8, "mean_born_charges_e": {"In": 3.25, "O": -2.1, "Sn": 4.01, "Zn": 2.17}}, "notes_on_the_results": {"remarks": ["1 of the 6 melts showed Bragg peaks at first, and ended amorphous only when cooled again, faster."]}, "run_times": ["r²SCAN+rVV10 relaxation, perturbation theory with a field and Allen–Feldman sums in our DFT code (96 atoms): 582 s on 16 vCPUs (AMD EPYC)."]}